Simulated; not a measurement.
{"formula": "CuRuF6", "space_group": "P-1", "property": "Bader charges", "method": {"name": "r²SCAN+U (U = 3 eV on Cu), with Bader's analysis of the density", "program": "our DFT code", "known_error": "In our tests on over 100 crystals, our DFT code's and VASP's mean charges of an element differed by 0.01 e in the median, and by about 0.3 e at most, in perchlorates, where our DFT code's match a calculation with all the electrons."}, "notes": ["A Bader charge is not an oxidation state: in a salt it's usually smaller, and in an alloy it also counts how the atoms share the space.", "Our own script averages the atoms' charges, and gives any maximum of the density on a bond between two like atoms of a non-metal or metalloid to those atoms.", "The remaining notes are on the crystal's structure and ground state.", "r²SCAN+U can choose the wrong magnetic order, or give one to a crystal that really has none.", "Where Cu is beyond divalent, the gap and the moments can be false: r²SCAN with a U gave both to LaCuO₃, whose films are paramagnetic metals (Wang et al., arXiv:2504.07369, 2025).", "With a U, an order of the d orbitals can distort a crystal far more than it really does."], "caution": "The crystal's structure or ground state is in some doubt; see the notes after the results.", "values": {"mean_charges_e": {"Cu": 1.47, "Ru": 2.25, "F": -0.62}, "mean_basin_volumes_Å3": {"Cu": 9.0, "Ru": 10.4, "F": 13.3}}, "structure": {"cell": {"a": 4.896, "b": 4.971, "c": 5.287, "alpha": 115.68, "beta": 90.03, "gamma": 117.79}, "sites": [["Cu", "1a", 0, 0, 0], ["Ru", "1f", 0.5, 0, 0.5], ["F", "2i", 0.11, 0.8693, 0.2597], ["F", "2i", 0.2592, 0.8622, 0.7604], ["F", "2i", 0.4145, 0.5458, 0.2679]], "relaxed_in": "r²SCAN+U (U = 3 eV on Cu)", "starting_structure": "a calculated one from the Open Quantum Materials Database"}, "ground_state": {"method": "r²SCAN+U", "program": "our DFT code", "energy_above_hull_meV_per_atom": 0, "magnetic_order": "ferromagnetic", "kind_of_order_is_decided_in_this_method": false}, "notes_on_the_results": {"notes": ["The remaining notes are on the crystal's structure and ground state.", "The crystal's relaxation began in space group R-3 with 8 atoms in the primitive cell, and didn't keep that symmetry.", "The magnetic order is undecided, since the lowest states are too close to rank with confidence.", "The gap depends on the order: in r²SCAN+U and on the same k-points, another state, with opposed spins and no net moment, has a gap that is 0.24 eV wider.", "The crystal has moments on Ru, which has no U, and in our tests on such compounds the gap in r²SCAN+U was typically a third of HSE06's.", "The ground state leaves out spin–orbit coupling, which is strong on Ru, and can change or remove the moments, and with them the order and any gap."]}, "run_times": {"this_property": ["Our DFT code, r²SCAN+U single point with Bader charges (8 atoms, 384 k-points, spin-polarised): 29 s on 16 vCPUs (AMD EPYC)."]}}